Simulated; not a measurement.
{"formula": "FeAsO4", "space_group": "P6_422", "property": "band gap", "method": {"name": "HSE06, without phonons or spin–orbit coupling", "program": "dft", "known_error": "In our tests on 44 magnetic insulators of 3d metals, HSE06 missed the measured gap, mostly an edge of absorption, by 0.7 eV on average, and was usually too wide."}, "notes": ["Whether the gap is direct is judged in the zone of the magnetic cell, which is twice as large as the crystal's primitive cell and folds its bands.", "Excitations within a partly filled d shell can absorb light far below this gap.", "The remaining notes are on the crystal's structure and ground state.", "A non-collinear magnetic order, of which none was calculated, may be lower.", "r²SCAN+U can choose the wrong magnetic order, or give one to a crystal that really has none."], "caution": "The crystal's structure or ground state is in some doubt; see the notes after the results.", "values": {"band_gap_eV": 4.51, "gap_type": "direct", "least_direct_gap_eV": 4.51, "sizes_of_the_largest_moments_within_atomic_spheres_μB": {"Fe": 3.87, "O": 0.12}}, "measured": ["Measured on FeAsO4 (P21/c): ordered moment 4.01 μB (for Fe, 4.2 K, time-of-flight neutron powder diffraction)."], "structure": {"cell": {"a": 5.538, "c": 12.13}, "sites": [["Fe", "3c", 0.5, 0, 0], ["As", "3d", 0.5, 0, 0.5], ["O", "12k", 0.1925, 0.4131, 0.7543]], "relaxed_in": "r²SCAN+U (U = 2.5 eV on Fe)", "starting_structure": "a calculated one from the Open Quantum Materials Database"}, "ground_state": {"method": "r²SCAN+U", "program": "dft", "energy_above_hull_meV_per_atom": 71, "band_gap_eV": 3.31, "magnetic_order": "antiferromagnetic"}, "notes_on_the_results": {"notes": ["The remaining notes are on the crystal's structure and ground state.", "The crystal lies 71 meV per atom above another structure of this formula, one from our own calculations in space group Pbcn.", "Another structure of this formula, a measured one (COD 1544550) in space group P2_1/c, lies 68 meV per atom below the crystal."]}, "run_times": {"this_property": ["HSE06 single point with band energies (36 atoms, 16 k-points, bands at 6 k-points, spin-polarised): 2.2 min on 32 vCPUs (Intel Xeon)."]}}